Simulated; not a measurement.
{"formula": "SrIrF6·2H2O", "space_group": "P2_1/c", "property": "orbital make-up of the electronic states", "method": {"name": "r²SCAN, with Löwdin's projections of the states", "program": "our DFT code", "known_error": "In our tests on 61 crystals, our DFT code and VASP agreed within 0.05 eV on a centre and 1 point on a share nine times in ten, but another choice of orbitals often changes a share by 10 to 60% of itself, and typically moves a centre by 0.1 eV, or by 0.3 for an early metal's d and 0.7 for a metal's p."}, "notes": ["Our DFT code projects the states on free atoms' orbitals, made orthogonal by Löwdin's method, and our own script averages over energy, so counts and shares are approximate.", "A shell's centre is the mean energy of the middle 80% of its filled states, over all its element's atoms, and its marks are the means around their 10% and 90% points. Its count includes its share of the bonds, so a formally empty shell has one too.", "What a shell has below the lowest energy that is counted, as in the 2s bands of N, O and F, is left out, so its count can be short.", "Energies are from the valence-band top, and states are counted down to −12 eV. A shell may have gaps between its marks, so its centre is a mean and needn't be a level. Weight in a distant band can pull a mark far out, and the centre too.", "The shares of the highest filled and the lowest empty state are means over any states that are degenerate with them. Those within 0.3 eV can differ, since a flatter band nearby can outweigh that state.", "The rest of the states lies in shells that aren't named, such as most elements' outer s, or in no orbital, as between the atoms. Most metals' empty p shells aren't projected on, so their neighbours' counts and shares take in part of that weight.", "The empty d shell of Sr is projected on for the shares, and not for the counts.", "The d shell of Sr is wide enough to take in part of the neighbours' states, so its weight in the filled states can be too high.", "These states are calculated without spin–orbit coupling, which would split Ir 5d.", "The remaining notes are on the crystal's structure and ground state.", "The magnetic orders were compared without spin–orbit coupling, which is strong on Ir, and can change which is lowest.", "r²SCAN can choose the wrong magnetic order, or give one to a crystal that really has none."], "caution": "The crystal's structure or ground state is in some doubt; see the notes after the results.", "structure": {"cell": {"a": 6.024, "b": 9.692, "c": 11.803, "beta": 110.34}, "sites": [["Sr", "4e", 0.2362, 0.178, 0.0521], ["Ir", "4e", 0.1349, 0.5387, 0.2286], ["O", "4e", 0.192, 0.5878, 0.5888], ["O", "4e", 0.4336, 0.7023, 0.0109], ["H", "4e", 0.2128, 0.601, 0.6741], ["H", "4e", 0.2974, 0.6538, 0.5704], ["H", "4e", 0.3227, 0.6502, 0.9438], ["H", "4e", 0.5311, 0.1444, 0.4183], ["F", "4e", 0.0111, 0.1637, 0.1912], ["F", "4e", -0.0145, 0.6318, 0.0785], ["F", "4e", 0.1591, 0.5716, 0.8089], ["F", "4e", 0.2897, 0.0504, 0.8825], ["F", "4e", 0.2876, 0.0889, 0.6553], ["F", "4e", 0.4232, 0.6544, 0.2613]], "relaxed_in": "r²SCAN", "starting_structure": "a measured one from the Crystallography Open Database"}, "values": {"filled_shells": {"Ir 5d": {"electrons_per_atom": 6.4, "centre_eV": -3.25, "lower_mark_eV": -7.2, "upper_mark_eV": -0.1}, "O 2p": {"electrons_per_atom": 5.1, "centre_eV": -4.7, "lower_mark_eV": -8.3, "upper_mark_eV": -2.5}, "H 1s": {"electrons_per_atom": 0.3, "centre_eV": -7.83, "lower_mark_eV": -8.4, "upper_mark_eV": -4.9}, "F 2p": {"electrons_per_atom": 5.6, "centre_eV": -4.57, "lower_mark_eV": -6.7, "upper_mark_eV": -2.8}}, "shares_within_0.3_eV_of_the_valence_band_top_percent": {"Ir 5d": 67, "F 2p": 31, "Sr 4d": 1, "the rest": 1}, "shares_within_0.3_eV_of_the_conduction_band_bottom_percent": {"Ir 5d": 72, "F 2p": 27, "Sr 4d": 1, "the rest": 1}, "shares_of_the_highest_filled_state_percent": {"Ir 5d": 65, "F 2p": 34, "the rest": 1}, "shares_of_the_lowest_empty_state_percent": {"Ir 5d": 72, "F 2p": 25, "Sr 4d": 1, "the rest": 1}, "other_spins_edge_below_the_valence_band_top_eV": 0.26, "other_spins_edge_above_the_conduction_band_bottom_eV": 2.54, "top_and_bottom_have_opposite_spins": false}, "ground_state": {"method": "r²SCAN", "program": "our DFT code", "energy_above_hull_meV_per_atom": 96, "magnetic_order": "ferromagnetic", "kind_of_order_is_decided_in_this_method": false}, "notes_on_the_results": {"notes": ["The remaining notes are on the crystal's structure and ground state.", "Learned potentials relaxed some other structures of this formula and put them higher, and DFT didn't calculate them, so one may still be lower.", "The magnetic order is undecided, since the lowest states are too close to rank with confidence.", "Without a U, the gap in r²SCAN of a compound with moments on an open d shell can be several times too narrow."]}, "run_times": {"this_property": ["Our DFT code, r²SCAN single point with density of states, 2 runs (56 atoms, 45 k-points, 300-point k-mesh for the density of states, spin-polarised): 6.1 to 6.9 min each on 16 vCPUs (AMD EPYC).", "Of these, the runs added for the analysis of the shells (methods run: r²SCAN) used 1.8 vCPU-hours.", "Of these, the runs added for the analysis of the band edges (methods run: r²SCAN) used 98 vCPU-minutes.", "A calculation may also rest on runs that weren't added for it."]}}